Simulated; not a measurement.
{"formula": "SrAu6InSb2", "space_group": "Cmcm", "property": "orbital make-up of the electronic states", "method": {"name": "r²SCAN, with Löwdin's projections of the states", "program": "our DFT code", "known_error": "In our tests on 61 crystals, our DFT code and VASP agreed within 0.05 eV on a centre and 1 point on a share nine times in ten, but another choice of orbitals often changes a share by 10 to 60% of itself, and typically moves a centre by 0.1 eV, or by 0.3 for an early metal's d and 0.7 for a metal's p."}, "notes": ["Our DFT code projects the states on free atoms' orbitals, made orthogonal by Löwdin's method, and our own script averages over energy, so counts and shares are approximate.", "A shell's centre is the mean energy of the middle 80% of its filled states, over all its element's atoms, and its marks are the means around their 10% and 90% points. Its count includes its share of the bonds, so a formally empty shell has one too.", "Energies are from the Fermi level, and states are counted down to −12 eV, or −17 for In 5s, In 5p, Sb 5s and Sb 5p. A shell may have gaps between its marks, so its centre is a mean and needn't be a level. Weight in a distant band can pull a mark far out, and the centre too.", "Densities of states are of both spins, and are converged to about 5%, except beside narrow peaks and in dips. Those at the Fermi level are averaged over about 0.1 eV, so beside a steep edge they take in its tail.", "The rest of the states lies in shells that aren't named, such as most elements' outer s, or in no orbital, as between the atoms. Most metals' empty p shells aren't projected on, so their neighbours' counts and shares take in part of that weight.", "The empty d shell of Sr is projected on for the shares, and not for the counts.", "The d shell of Sr is wide enough to take in part of the neighbours' states, so its weight at the Fermi level can be too high.", "These states are calculated without spin–orbit coupling, which would split Au 5d, In 5p and Sb 5p."], "structure": {"cell": {"a": 12.035, "b": 16.353, "c": 4.798}, "sites": [["Sr", "4c", 0, 0.2186, 0.25], ["Au", "8g", 0.1161, 0.4113, 0.25], ["Au", "8g", 0.1767, 0.7342, 0.25], ["Au", "8g", 0.2528, 0.0758, 0.25], ["In", "4c", 0, 0.6008, 0.25], ["Sb", "8g", 0.1496, 0.8955, 0.25]], "relaxed_in": "r²SCAN", "starting_structure": "a calculated one from the Alexandria database"}, "values": {"filled_shells": {"Au 5d": {"electrons_per_atom": 9.7, "centre_eV": -4.77, "lower_mark_eV": -6.3, "upper_mark_eV": -3.4}, "In 5s": {"electrons_per_atom": 1.4, "centre_eV": -6.13, "lower_mark_eV": -8.6, "upper_mark_eV": -1.4}, "In 5p": {"electrons_per_atom": 2.4, "centre_eV": -3.8, "lower_mark_eV": -7.0, "upper_mark_eV": -0.5}, "Sb 5s": {"electrons_per_atom": 1.8, "centre_eV": -9.65, "lower_mark_eV": -11.1, "upper_mark_eV": -3.5}, "Sb 5p": {"electrons_per_atom": 3.7, "centre_eV": -3.37, "lower_mark_eV": -6.6, "upper_mark_eV": -0.8}}, "states_at_the_fermi_level_per_eV_per_atom": 0.24, "mean_states_per_eV_per_atom_in_ranges_from_the_fermi_level": {"−1.5 to 0 eV": 0.29, "−0.3 to 0 eV": 0.22, "0 to 0.3 eV": 0.25, "0 to 1.5 eV": 0.32}, "shares_at_the_fermi_level_percent": {"Sb 5p": 27, "In 5p": 22, "Au 5d": 17, "Sr 4d": 8, "In 5s": 3, "Sb 5s": 2, "the rest": 22}, "states_at_the_fermi_level_per_eV_per_atom_of_its_element": {"Sr 4d": 0.2, "Au 5d": 0.068, "In 5s": 0.069, "In 5p": 0.53, "Sb 5s": 0.021, "Sb 5p": 0.32}}, "ground_state": {"method": "r²SCAN", "program": "our DFT code", "energy_above_hull_meV_per_atom": 52, "magnetic_order": "none"}, "notes_on_the_results": {"notes": ["Within 1.5 eV of the Fermi level the density of states, per eV and atom and averaged over about 0.1 eV, is highest (0.46) at the upper end of that range. Within 1.5 eV of the Fermi level it is lowest (0.19) at −0.35 eV."]}, "run_times": {"this_property": ["Our DFT code, r²SCAN single point with density of states, 2 runs (20 atoms, 128 k-points, 686-point k-mesh for the density of states): 1.9 to 3.2 min each on 16 vCPUs (Intel Xeon).", "Of these, the runs added for the analysis of the shells (methods run: r²SCAN) used 31 vCPU-minutes.", "Of these, the runs added for the analysis of the Fermi level (methods run: r²SCAN) used 52 vCPU-minutes.", "A calculation may also rest on runs that weren't added for it."]}}